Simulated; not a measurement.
{"series": "Core levels of the products of the adsorption of GaCl3 on the close-packed faces of bare metals", "what_changes": "the metal", "about": "These values are gathered from the members' own records, and the series may have further members that aren't given here. A pair of members is compared in the methods that have both. The methods disagree on it if two put it in opposite orders, each by more than any stated margin, and it's otherwise too close to tell if one is within that margin. Signs are counted likewise. A percentage is null where the mean size is within the margin. Agreement between methods doesn't show that they're right.", "quantities": [{"quantity": "Ga 2p3/2 binding energy from the Fermi level, in eV", "methods_and_checks": ["Plane-wave PAW DFT in VASP 6.6.1, as the difference of total energies with and without a core hole, corrected on a surface for the hole's periodic images. Each functional takes the same structure, which r²SCAN+rVV10 in our DFT code relaxed, mostly from a learned potential's proposal. Each element's binding energies are tied to one measured line, so the functionals' agreement on their size shows little, and it's their changes between members that test them. The runs have a frozen core, and on our test molecules r²SCAN's 2p shifts of Al, Si, P and S were on average 6 to 7% larger than all-electron PySCF's, by up to 0.6 eV, and some metals' were off by as large a share or more. A small shift whose initial- and final-state parts nearly cancel can be off by a larger one. A member with unlike atoms of an element gives the sort that its note names. Unless the quantity names an element, that atom can be of another element from one member to the next, as the one that binds comes first. Outside metals each face has its own zero, its vacuum level, so a change of binding energy between faces includes that of their potentials, and spectra wouldn't show it as it stands. Members can differ in their site and coverage, and their own records have the known errors."], "members": [{"member": "bare Co(0001)", "note": "2p3/2 of Ga in ClGa, bonded to Cl, and to 3 Co of the surface; its sort is unchecked against measurements", "r²SCAN": 1116.67, "RPBE": 1116.6, "PBEsol": 1116.56}, {"member": "bare Cu(111)", "note": "2p3/2 of Ga in ClGa, bonded to Cl, and to 3 Cu of the surface; its sort is unchecked against measurements", "r²SCAN": 1116.89, "RPBE": 1116.88, "PBEsol": 1116.86}, {"member": "bare Mo(110)", "note": "2p3/2 of Ga, bonded to 4 Mo of the surface; its sort is unchecked against measurements", "r²SCAN": 1115.55, "RPBE": 1115.64, "PBEsol": 1115.67}, {"member": "bare Ru(0001)", "note": "2p3/2 of Ga in ClGa, bonded to Cl, and to 3 Ru of the surface; its sort is unchecked against measurements", "r²SCAN": 1116.38, "RPBE": 1116.39, "PBEsol": 1116.38}, {"member": "bare Rh(111)", "note": "2p3/2 of Ga in ClGa, bonded to Cl, and to 3 Rh of the surface; its sort is unchecked against measurements", "r²SCAN": 1116.41, "RPBE": 1116.41, "PBEsol": 1116.39}, {"member": "bare Ir(111)", "note": "2p3/2 of Ga in Cl2Ga, bonded to 2 Cl, and to 2 Ir of the surface; its sort is unchecked against measurements", "r²SCAN": 1116.51, "RPBE": 1116.48, "PBEsol": 1116.45}], "agreement": {"margin": 0.1, "all methods": {"on_each_member's_sign": {"agree": 6, "disagree": 0}, "on_each_pair's_order": {"agree": 12, "disagree": 0, "too_close_to_tell": 3}}, "RPBE against r²SCAN": {"on_each_member's_sign": {"agree": 6, "disagree": 0}, "on_each_pair's_order": {"agree": 12, "disagree": 0, "too_close_to_tell": 3}, "mean_difference": -0.00167, "mean_absolute_difference_as_percent_of_the_mean_size": 0.0, "mean_absolute_difference_in_changes_between_members_as_percent_of_their_mean_size": 12.1}, "PBEsol against r²SCAN": {"on_each_member's_sign": {"agree": 6, "disagree": 0}, "on_each_pair's_order": {"agree": 12, "disagree": 0, "too_close_to_tell": 3}, "mean_difference": -0.0167, "mean_absolute_difference_as_percent_of_the_mean_size": 0.0, "mean_absolute_difference_in_changes_between_members_as_percent_of_their_mean_size": 17.5}}}, {"quantity": "Cl 2p3/2 binding energy from the Fermi level, in eV", "methods_and_checks": ["Plane-wave PAW DFT in VASP 6.6.1, as the difference of total energies with and without a core hole, corrected on a surface for the hole's periodic images. Each functional takes the same structure, which r²SCAN+rVV10 in our DFT code relaxed, mostly from a learned potential's proposal. Each element's binding energies are tied to one measured line, so the functionals' agreement on their size shows little, and it's their changes between members that test them. The runs have a frozen core, and on our test molecules r²SCAN's 2p shifts of Al, Si, P and S were on average 6 to 7% larger than all-electron PySCF's, by up to 0.6 eV, and some metals' were off by as large a share or more. A small shift whose initial- and final-state parts nearly cancel can be off by a larger one. A member with unlike atoms of an element gives the sort that its note names. Unless the quantity names an element, that atom can be of another element from one member to the next, as the one that binds comes first. Outside metals each face has its own zero, its vacuum level, so a change of binding energy between faces includes that of their potentials, and spectra wouldn't show it as it stands. Members can differ in their site and coverage, and their own records have the known errors."], "members": [{"member": "bare Co(0001)", "note": "2p3/2 of Cl, bonded to 3 Co of the surface; its sort is unchecked against measurements", "r²SCAN": 198.67, "RPBE": 198.71, "PBEsol": 198.73}, {"member": "bare Cu(111)", "note": "2p3/2 of Cl, bonded to 3 Cu of the surface; its sort is unchecked against measurements", "r²SCAN": 198.27, "RPBE": 198.35, "PBEsol": 198.35}, {"member": "bare Mo(110)", "note": "2p3/2 of Cl, bonded to 3 Mo of the surface; its sort is unchecked against measurements", "r²SCAN": 199.33, "RPBE": 199.38, "PBEsol": 199.42}, {"member": "bare Ru(0001)", "note": "2p3/2 of Cl, bonded to 3 Ru of the surface; its sort is unchecked against measurements", "r²SCAN": 198.82, "RPBE": 198.91, "PBEsol": 198.96}, {"member": "bare Rh(111)", "note": "2p3/2 of Cl, bonded to 3 Rh of the surface; its sort is unchecked against measurements", "r²SCAN": 198.61, "RPBE": 198.7, "PBEsol": 198.75}, {"member": "bare Ir(111)", "note": "2p3/2 of Cl, bonded to 3 Ir of the surface; its sort is unchecked against measurements", "r²SCAN": 198.74, "RPBE": 198.84, "PBEsol": 198.89}], "agreement": {"margin": 0.1, "all methods": {"on_each_member's_sign": {"agree": 6, "disagree": 0}, "on_each_pair's_order": {"agree": 12, "disagree": 0, "too_close_to_tell": 3}}, "RPBE against r²SCAN": {"on_each_member's_sign": {"agree": 6, "disagree": 0}, "on_each_pair's_order": {"agree": 12, "disagree": 0, "too_close_to_tell": 3}, "mean_difference": 0.075, "mean_absolute_difference_as_percent_of_the_mean_size": 0.0, "mean_absolute_difference_in_changes_between_members_as_percent_of_their_mean_size": 7.2}, "PBEsol against r²SCAN": {"on_each_member's_sign": {"agree": 6, "disagree": 0}, "on_each_pair's_order": {"agree": 12, "disagree": 0, "too_close_to_tell": 3}, "mean_difference": 0.11, "mean_absolute_difference_as_percent_of_the_mean_size": 0.1, "mean_absolute_difference_in_changes_between_members_as_percent_of_their_mean_size": 11.3}}}, {"quantity": "shift from the substrate's own line, of a surface atom that the species has changed, in eV", "methods_and_checks": ["Plane-wave PAW DFT in VASP 6.6.1, as the difference of total energies with and without a core hole, corrected on a surface for the hole's periodic images. Each functional takes the same structure, which r²SCAN+rVV10 in our DFT code relaxed, mostly from a learned potential's proposal. Each element's binding energies are tied to one measured line, so the functionals' agreement on their size shows little, and it's their changes between members that test them. The runs have a frozen core, and on our test molecules r²SCAN's 2p shifts of Al, Si, P and S were on average 6 to 7% larger than all-electron PySCF's, by up to 0.6 eV, and some metals' were off by as large a share or more. A small shift whose initial- and final-state parts nearly cancel can be off by a larger one. A member with unlike atoms of an element gives the sort that its note names. Unless the quantity names an element, that atom can be of another element from one member to the next, as the one that binds comes first. Outside metals each face has its own zero, its vacuum level, so a change of binding energy between faces includes that of their potentials, and spectra wouldn't show it as it stands. Members can differ in their site and coverage, and their own records have the known errors."], "members": [{"member": "bare Co(0001)", "note": "2p3/2 of surface Co bonded to 9 Co, and to Cl of the species; its own record has a doubt; its sort is unchecked against measurements", "r²SCAN": -0.15, "RPBE": -0.24, "PBEsol": -0.25}, {"member": "bare Cu(111)", "note": "2p3/2 of surface Cu bonded to 9 Cu, and to Cl of the species; its sort is unchecked against measurements", "r²SCAN": -0.24, "RPBE": -0.24, "PBEsol": -0.24}, {"member": "bare Mo(110)", "note": "3d5/2 of surface Mo bonded to 10 Mo, and to Cl of the species; its sort is unchecked against measurements", "r²SCAN": -0.15, "RPBE": -0.16, "PBEsol": -0.16}, {"member": "bare Ru(0001)", "note": "3d5/2 of surface Ru bonded to 9 Ru, and to Cl of the species; its sort is unchecked against measurements", "r²SCAN": -0.25, "RPBE": -0.24, "PBEsol": -0.22}, {"member": "bare Rh(111)", "note": "3d5/2 of surface Rh bonded to 9 Rh, and to Cl of the species; its sort is unchecked against measurements", "r²SCAN": -0.29, "RPBE": -0.3, "PBEsol": -0.29}, {"member": "bare Ir(111)", "note": "4f7/2 of surface Ir bonded to 9 Ir, and to Cl of the species; its sort is unchecked against measurements", "r²SCAN": -0.34, "RPBE": -0.33, "PBEsol": -0.32}], "agreement": {"margin": 0.1, "all methods": {"on_each_member's_sign": {"agree": 6, "disagree": 0}, "on_each_pair's_order": {"agree": 2, "disagree": 0, "too_close_to_tell": 13}}, "RPBE against r²SCAN": {"on_each_member's_sign": {"agree": 6, "disagree": 0}, "on_each_pair's_order": {"agree": 2, "disagree": 0, "too_close_to_tell": 13}, "mean_difference": -0.015, "mean_absolute_difference_as_percent_of_the_mean_size": 9.2, "mean_absolute_difference_in_changes_between_members_as_percent_of_their_mean_size": null}, "PBEsol against r²SCAN": {"on_each_member's_sign": {"agree": 6, "disagree": 0}, "on_each_pair's_order": {"agree": 2, "disagree": 0, "too_close_to_tell": 13}, "mean_difference": -0.01, "mean_absolute_difference_as_percent_of_the_mean_size": 11.3, "mean_absolute_difference_in_changes_between_members_as_percent_of_their_mean_size": null}}}]}